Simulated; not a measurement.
{"formula": "Ti5TaO12", "space_group": "C2/m", "property": "band gap and magnetic moments under pressure", "method": {"name": "r²SCAN+U (U = 1.4 eV on Ti), from cells of slightly less and more volume with the shape and atoms relaxed, at 0 K", "program": "dft", "known_error": "In our tests of r²SCAN on nine mostly stiff crystals without moments, the gap's dE/d ln V was on average 1.0 eV from the measured one and its dE/dP 7 meV per GPa, though a soft crystal's error per GPa can be many times that, and those tests say nothing of a magnet's slopes."}, "notes": ["The remaining notes are on the crystal's structure and ground state.", "The ground state's two gaps alone don't show whether spin–orbit coupling has inverted the bands.", "r²SCAN+U can choose the wrong magnetic order, or give one to a crystal that really has none.", "A U can give moments to a compound with one d electron that really has none, as it does the metal SrVO₃, and VO₂, whose ions really pair."], "caution": "Some of these results are doubtful; see the notes after them.", "structure": {"cell": {"a": 8.862, "b": 6.589, "c": 7.2, "beta": 113.13}, "sites": [["Ti", "2a", 0, 0, 0], ["Ti", "4i", 0.3377, 0, 0.328], ["Ti", "4i", 0.3432, 0, 0.8423], ["Ta", "2c", 0, 0, 0.5], ["O", "4g", 0, 0.2956, 0], ["O", "4i", 0.1025, 0, 0.2969], ["O", "4i", 0.2327, 0, 0.0382], ["O", "4i", 0.4357, 0, 0.6301], ["O", "8j", 0.1645, 0.1989, 0.6646]], "relaxed_in": "r²SCAN+U (U = 1.4 eV on Ti)", "starting_structure": "a guess, made by putting other elements into another crystal's structure, and relaxing or resizing it with learned potentials"}, "values": {"gap_slope_with_pressure_meV_per_GPa": -9.6, "gap_slope_with_log_volume_eV": 2.2, "least_direct_gap_slope_with_log_volume_eV": null, "log_moment_slope_with_log_volume": 0.39, "hydrostatic_bulk_modulus_GPa": 230}, "ground_state": {"method": "r²SCAN+U", "program": "dft", "energy_above_hull_meV_per_atom": 10, "band_gap_eV": 0.09, "band_gap_with_spin_orbit_eV": 0.09, "magnetic_order": "ferromagnetic", "kind_of_order_is_decided_in_this_method": false}, "notes_on_the_results": {"notes": ["With 1% less and more volume (steps of 0.01 in ln V), and the shape and atoms relaxed, in the same magnetic order, the pressure changes by +2.35 and −2.24 GPa, which is a bulk modulus of 230 GPa. Each 1% of volume changes a by 0.32%, b by 0.38% and c by 0.36%, and the angles too.", "The r²SCAN+U gap changes by −22 meV when squeezed and by +22 meV when stretched, so dE/d ln V is 2.20 eV and dE/dP is −9.6 meV per GPa.", "The least direct gap is given no slope, since the cell folds the bands of a smaller one.", "The integral of the spin density's size, which is 0.07 μB per atom, changes by −0.38% when squeezed and by +0.40% when stretched, so d ln m/d ln V is 0.39. The net moment doesn't change.", "Spin–orbit coupling may invert the bands, and these values, which leave it out, could then be far off.", "The remaining notes are on the crystal's structure and ground state.", "The magnetic order is undecided, since the lowest states are too close to rank with confidence.", "The gap depends on the order: in r²SCAN+U and on the same k-points, another state, with opposed spins and no net moment, has a gap that is 0.09 eV wider."]}, "run_times": {"this_property": ["r²SCAN+U relaxation in a fixed cell, 7 runs (18 atoms, 243 k-points, spin-polarised): from 20 s (2 steps) to 43 s (7 steps) on 16 vCPUs (AMD EPYC), summing to 4.0 min.", "r²SCAN+U single point with band energies, 3 runs (18 atoms, 243 k-points, spin-polarised): from 25 s (bands at 323 k-points) to 33 s (bands at 186 k-points) on 16 vCPUs (AMD EPYC), summing to 89 s.", "Together these used 87 vCPU-minutes."]}}